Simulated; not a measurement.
{"formula": "KEr(SeO4)2", "space_group": "P-3", "property": "relaxed structure and formation energy", "method": {"name": "r²SCAN", "program": "our DFT code", "known_error": "On compounds of trivalent lanthanides with 4f in the core in our tests, it missed measured volumes by 1.5% and five formation enthalpies by 0.1 eV per atom on average. Its competing phases and elements may have used any of our builds. Put on one zero, their energies agreed within 0.13 meV per atom in nine of ten, but about one magnetic run in fifty ended in another state."}, "notes": ["A learned potential took the relaxation's first steps, and DFT finished it. No distortion of lower symmetry was looked for, except any that an order of spins or orbitals brings, so the crystal may be unstable against one.", "The hull is built from a list of measured and predicted phases of these elements, in the same method. Most of those were relaxed by a learned potential and then loosely by DFT, which in a few left the potential's cell as it was.", "A label such as O1 counts that element's sites, in the structure's order.", "Our list of phases has no other structure of this formula, so none was compared.", "Er is calculated as trivalent, with its 4f electrons held in the core, so their moment and levels are left out. Its PAW file is pslibrary's, regenerated with an added f projector that was set by agreement with VASP.", "Holding 4f in the core leaves false steps in formation energy from one lanthanide to the next. In our tests against measurement, and relative to La₂O₃, the sesquioxides in plain r²SCAN are bound too weakly by 0.4 eV for each Pr, 0.25 for Nd and 0.1 for Sm, and too strongly by up to 0.1 for Tb to Er and 0.2 for Tm. Gd's and Lu's, with 4f in the valence, are 0.15 and 0.2 too weak on that scale. The steps are smaller in alloys. The energy above the hull mostly cancels these steps. A frozen 4f shell overstates the lanthanides' contraction. In our r²SCAN tests against measured cells, insulators' volumes were typically 2% too large with Pr or Nd and 1 to 2% too small with Dy to Tm, against 0.5% too large with Y, La or Lu.", "The gap in r²SCAN is usually too narrow, but the 4f levels that are left out, above all Pr's and Tb's, can really lie inside a wide gap, and make the real one narrower still."], "structure": {"cell": {"a": 5.403, "c": 7.873}, "sites": [["K", "1a", 0, 0, 0], ["Er", "1b", 0, 0, 0.5], ["Se", "2d", "1/3", "2/3", 0.2506], ["O", "2d", "1/3", "2/3", 0.046], ["O", "6g", 0.0865, 0.3536, 0.325]], "relaxed_in": "r²SCAN", "before_relaxation": {"source": "a calculated one from the Alexandria database", "space_group": "P-3", "cell": {"a": 5.483, "c": 8.275}, "sites": [["K", "1a", 0, 0, 0], ["Er", "1b", 0, 0, 0.5], ["Se", "2d", "1/3", "2/3", 0.2616], ["O", "2d", "1/3", "2/3", 0.0633], ["O", "6g", 0.0867, 0.3516, 0.3322]]}}, "values": {"formation_energy_eV_per_atom": -1.696, "energy_above_hull_meV_per_atom": 0, "band_gap_eV": 4.77, "gap_is_direct": false, "least_direct_gap_eV": 4.8, "density_g_per_cm3": 4.11, "volume_Å3_per_atom": 16.58, "magnetic_order_without_4f_moments": "none", "dimensions_of_bonding": 3, "is_polar": false, "nearest_neighbours_Å": {"Se–O": 1.61, "Er–O": 2.21, "K–O": 3.09}, "neighbours": {"K": "12 O (6 at 3.09 and 6 at 3.14 Å) [distorted KO₁₂ cuboctahedron]", "Er": "6 O at 2.21 Å [ErO₆ octahedron, angles 85 to 95°]", "Se": "4 O (1 at 1.61 and 3 at 1.65 Å) [SeO₄ tetrahedron]", "O1": "1 Se at 1.61 Å and 3 K at 3.14 Å", "O2": "1 Se at 1.65 Å, 1 Er at 2.21 Å and 1 K at 3.09 Å"}, "shortest_distances_of_other_pairs_Å": {"K–Er": 3.94}, "lowest_mixture_of_other_formulas": [{"formula": "Er2(SeO4)3", "space_group": "R-3c", "share_of_atoms": 0.708, "formation_energy_eV_per_atom": -1.743, "structure_is_by_analogy": true}, {"formula": "K2SeO4", "space_group": "Pnma", "share_of_atoms": 0.292, "formation_energy_eV_per_atom": -1.55, "structure_is_from": "the Materials Project"}], "energy_above_that_mixture_meV_per_atom": -9}, "notes_on_the_results": {"notes": ["Through its 6 O, Er shares corners with 6 Se. Through its 4 O, Se shares corners with 3 Er. That count leaves out K.", "The formation energy is relative to bcc K, hcp Er (taken without spin, though weak 5d moments would lower that metal by about 20 meV per atom in r²SCAN with 4f frozen), trigonal Se and O₂ molecules.", "No moments survive from a start with parallel spins.", "The band gap is indirect, from a point near k = (0.33, 0.31, 0.12) to Γ. The least direct gap lies at Γ. Here k is in the reciprocal axes of the conventional cell."]}, "run_times": {"relaxation_and_ground_state": ["The learned potential PET-OMat, first guess at the structure, which DFT may not use (12 atoms): 13 s on 4 vCPUs (AMD EPYC).", "Our DFT code, r²SCAN single point, 2 runs (12 atoms): 16 s (48 k-points, spin-polarised) and 26 s (192 k-points) on 4 vCPUs (Intel Xeon).", "Our DFT code, r²SCAN relaxation (12 atoms, 48 k-points, 9 steps): 21 s on 4 vCPUs (Intel Xeon).", "Our DFT code, r²SCAN single point with band energies, 3 runs (12 atoms, 48 k-points): from 9 s (bands at 19 k-points) to 23 s (bands at 53 k-points) on 4 vCPUs (Intel Xeon), summing to 49 s.", "Together these used 8.3 vCPU-minutes."]}}